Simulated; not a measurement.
{"formula": "C6H18O6OsP3S6", "space_group": "C2/c", "property": "relaxed structure and formation energy", "method": {"name": "r²SCAN+rVV10", "program": "dft", "known_error": "On molecular and organic crystals with hydrogen in our tests, none with a Hubbard U, it put 14 formation energies 0.1 eV per atom below their measured enthalpies, and made volumes 5% too small, on average. Its competing phases and elements may have used any of our builds. Put on one zero, their energies agreed within 0.13 meV per atom in nine of ten, but about one magnetic run in fifty ended in another state."}, "notes": ["The values with spin–orbit coupling rest on a further run, with no atom moved and the spins started along c. All the others leave it out.", "The hull is built from a list of measured and predicted phases of these elements, in the same method. Most of those were relaxed by a learned potential and then loosely by DFT, which in a few left the potential's cell as it was.", "In our tests the cohesive energies of 22 transition metals missed by 0.4 eV per atom on average, and a compound carries its elements' errors in proportion.", "The formation energy leaves out zero-point energy, which matters with so much hydrogen.", "The cohesive energy is relative to free atoms, and not to free molecules.", "An organic compound can lie far above the hull and still keep, since its bonds change only over high barriers.", "The groups are judged by their atoms' distances, and leave out bonds to metals.", "A label such as H1 counts that element's sites, in the structure's order.", "Our list of phases has no other structure of this formula, so none was compared.", "Without a U, the gap in r²SCAN+rVV10 of a compound with moments on an open d shell can be several times too narrow.", "The magnetic orders were compared without spin–orbit coupling, which is strong on Os, and can change which is lowest.", "r²SCAN+rVV10 can choose the wrong magnetic order, or give one to a crystal that really has none."], "caution": "Some of these results are doubtful; see the notes after them.", "values": {"formation_energy_eV_per_atom": -0.506, "energy_above_hull_meV_per_atom": 163, "cohesive_energy_eV_per_atom": 4.08, "band_gap_eV": 0.68, "gap_is_direct": true, "least_direct_gap_eV": 0.68, "density_g_per_cm3": 2.32, "volume_Å3_per_atom": 11.86, "magnetic_order": "ferromagnetic", "kind_of_order_is_decided_in_this_method": false, "net_moment_μB_per_formula_unit": 1.0, "formation_energy_with_spin_orbit_eV_per_atom": -0.507, "band_gap_with_spin_orbit_eV": 0.68, "covalent_groups_of_non_metals_per_formula_unit": {"C2H6O2PS2": 3}, "dimensions_of_bonding": 0, "is_polar": false, "nearest_neighbours_Å": {"H–C": 1.09, "C–O": 1.44, "P–O": 1.58, "P–S": 2.0, "Os–S": 2.36}, "neighbours": {"Os": "6 S (2 at 2.36, 2 at 2.40 and 2 at 2.49 Å) [OsS₆ octahedron, angles 81 to 97°]", "H1, H2, H3, H4, H5, H6, H7, H8 and H9": "1 C at 1.09 Å", "C1, C2 and C3": "3 H at 1.09 Å and 1 O at 1.44 to 1.45 Å", "P1 and P2": "2 O at 1.58 Å (96° apart) and 2 S at 2.00 to 2.02 Å", "O1, O2 and O3": "1 C at 1.44 to 1.45 Å and 1 P at 1.58 Å (C–O–P 118 to 120°)", "S1, S2 and S3": "1 P at 2.00 to 2.02 Å and 1 Os at 2.36 to 2.49 Å (P–S–Os 86 to 88°)"}, "lowest_mixture_of_other_formulas": [{"formula": "CH5PO3", "space_group": "P2_1/c", "share_of_atoms": 0.357, "formation_energy_eV_per_atom": -1.091, "structure_is_from": "the Materials Project"}, {"formula": "CH4", "space_group": "I-43m", "share_of_atoms": 0.299, "formation_energy_eV_per_atom": -0.258, "structure_is_from": "the Materials Project"}, {"formula": "P2S7", "space_group": "P-1", "share_of_atoms": 0.129, "formation_energy_eV_per_atom": -0.174, "structure_is_from": "the Materials Project"}, {"formula": "H3PO4", "space_group": "P2_1/c", "share_of_atoms": 0.086, "formation_energy_eV_per_atom": -1.641, "structure_is_from": "the Materials Project"}, {"formula": "OsS2", "space_group": "Pa-3", "share_of_atoms": 0.075, "formation_energy_eV_per_atom": -0.528, "structure_is_from": "the Materials Project"}, {"formula": "C", "share_of_atoms": 0.054}], "energy_above_that_mixture_meV_per_atom": 163}, "measured": ["Measured at 298 K: a = 14.138 Å, b = 11.228 Å, c = 12.970 Å and β = 96.99° (Ng, Acta Crystallographica E, 2001; COD 2200872). The relaxed volume is 7.2% smaller. In the measured cell, the relaxed fractional coordinates put every atom but H within 0.19 Å of its measured place, and every H within 0.71 Å. A measured place of H is often rough, above all where it was found with X-rays, which hardly see H and put it too near the atom that it is bonded to.", "Measured: volume 12.77 Å³/atom (298 K, diffraction)."], "structure": {"cell": {"a": 13.821, "b": 11.011, "c": 12.541, "beta": 96.17}, "sites": [["Os", "4e", 0, 0.1589, 0.25], ["H", "8f", 0.0847, 0.1351, 0.9932], ["H", "8f", 0.0799, 0.4002, 0.4527], ["H", "8f", 0.0818, 0.1969, 0.8609], ["H", "8f", 0.1073, 0.2985, 0.6627], ["H", "8f", 0.1002, 0.4457, 0.992], ["H", "8f", 0.1618, 0.2599, 0.9687], ["H", "8f", 0.181, 0.4815, 0.4098], ["H", "8f", 0.2087, 0.3039, 0.764], ["H", "8f", 0.2225, 0.2388, 0.6358], ["C", "8f", 0.1059, 0.4885, 0.4284], ["C", "8f", 0.1277, 0.1773, 0.9353], ["C", "8f", 0.1858, 0.3087, 0.6781], ["P", "4e", 0, 0.4374, 0.25], ["P", "8f", 0.1836, 0.0252, 0.3519], ["O", "8f", 0.046, 0.4666, 0.8347], ["O", "8f", 0.2066, 0.0977, 0.915], ["O", "8f", 0.2076, 0.4273, 0.6377], ["S", "8f", 0.0949, 0.3204, 0.1932], ["S", "8f", 0.0904, 0.1316, 0.4225], ["S", "8f", 0.1203, 0.0059, 0.2021]], "relaxed_in": "r²SCAN+rVV10", "before_relaxation": {"source": "a measured one from the Crystallography Open Database", "space_group": "C2/c", "cell": {"a": 14.138, "b": 11.228, "c": 12.97, "beta": 96.99}, "sites": [["Os", "4e", 0, 0.1597, 0.25], ["H", "8f", 0.0788, 0.1218, 0.9733], ["H", "8f", 0.0797, 0.4365, 0.4609], ["H", "8f", 0.0832, 0.188, 0.8675], ["H", "8f", 0.119, 0.3045, 0.6618], ["H", "8f", 0.1368, 0.444, 0.9591], ["H", "8f", 0.1429, 0.2353, 0.9691], ["H", "8f", 0.166, 0.4457, 0.3959], ["H", "8f", 0.2073, 0.307, 0.7475], ["H", "8f", 0.217, 0.2524, 0.638], ["C", "8f", 0.1134, 0.4881, 0.4189], ["C", "8f", 0.1192, 0.1652, 0.9321], ["C", "8f", 0.187, 0.3135, 0.6744], ["P", "4e", 0, 0.4334, 0.25], ["P", "8f", 0.1791, 0.0307, 0.352], ["O", "8f", 0.0493, 0.4725, 0.8292], ["O", "8f", 0.1981, 0.091, 0.9119], ["O", "8f", 0.2134, 0.4286, 0.6381], ["S", "8f", 0.09, 0.3225, 0.1896], ["S", "8f", 0.0939, 0.1427, 0.4182], ["S", "8f", 0.1162, 0.0131, 0.2057]]}}, "notes_on_the_results": {"notes": ["DFT reaches this structure both by itself and after a learned potential has taken the relaxation's first steps. No distortion of lower symmetry was looked for, except any that an order of spins or orbitals brings, so the crystal may be unstable against one.", "Another state ties with parallel spins, which are shown by convention.", "Its volume ends 7% smaller than in the measured structure from which it began. The calculation leaves out thermal and zero-point expansion.", "Through its 6 S, Os shares edges with 3 P. Through its 2 O and 2 S, each P shares an edge with 1 Os. That count leaves out C.", "The strongest bonds, judged by their lengths, form separate OsH₁₈C₆P₃O₆S₆ groups, and the shortest contact between those is H–H at 2.25 Å. Between atoms other than H it is C–O at 2.92 Å.", "The formation energy is relative to hcp Os, H₂ molecules, graphite, black P (measured enthalpies usually start from red P or else from white P, which lies higher), O₂ molecules and orthorhombic S₈.", "The magnetic order is undecided, since the lowest states are too close to rank with confidence. The spins lie 7.2 Å or more apart and hardly couple, so they would be paramagnetic at all but the lowest temperatures.", "The band gap is direct, at a point near k = (0, 0.5, 0). Both edges of the gap belong to the minority spin. The valence bands are as high at the zone-boundary point k = (0.5, 0.5, 0), to within 0.01 eV. The conduction bands are as low at a point near k = (0.59, 0, −0.37), to within 0.01 eV. Here k is in the reciprocal axes of the conventional cell."]}, "run_times": {"relaxation_and_ground_state": ["The learned potential PET-MAD, first guess at the structure, which DFT may not use (80 atoms): 36 s on 4 vCPUs (Intel Xeon).", "r²SCAN+rVV10 single point, 17 runs: from 10 s (80 atoms, 16 k-points, spin-polarised, light settings) to 59 s (80 atoms, 64 k-points, spin-polarised) on 16 vCPUs, summing to 8.6 min.", "r²SCAN+rVV10 relaxation, 4 runs (80 atoms, spin-polarised): from 21 s (48 k-points, 2 steps) to 82 s (12 k-points, 10 steps) on 16 vCPUs, summing to 3.7 min.", "r²SCAN+rVV10 single point with band energies, 3 runs (80 atoms, spin-polarised): from 18 s (16 k-points, bands at 16 k-points) to 2.2 min (48 k-points, bands at 58 k-points) on 16 vCPUs, summing to 4.3 min.", "r²SCAN+rVV10+SOC single point with band energies (80 atoms, 16 k-points, bands at 16 k-points): 2.4 min on 16 vCPUs (Intel Xeon).", "Together these used 5.1 vCPU-hours."]}}